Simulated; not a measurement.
{"formula": "LiBF4", "space_group": "P3_121", "property": "Seebeck coefficient against doping and temperature", "of": {"carriers": "holes"}, "method": {"name": "Boltzmann equation at a constant relaxation time, on HSE06's bands with spin–orbit coupling, as our own script fitted them to its levels and r²SCAN's", "program": "The DFT code and BoltzTraP2 26.3.1", "known_error": "In our only tests with gaps over 1 eV in r²SCAN, on three oxides and TiCoSb, whose gaps reach 2.2 eV, it fell short of all 14 measured coefficients, typically by a third. Our checks add no k-points between the lines that a note describes, so a value can occasionally be off by several times what they show, above all where many bands cross near an edge, as in a supercell."}, "notes": ["Each mass is that of one parabolic band with as many holes and the same conductivity or Seebeck coefficient.", "The values without an axis are for grains of all orientations side by side.", "While one sign of carrier conducts, the coefficient depends on how the relaxation time changes with energy, and not on its length. The second set of values has scattering in proportion to the density of states, which in doped crystals missed measurements by more, nearly always falling short, and sometimes had the wrong sign.", "Doping only moves the Fermi level in the static crystal's bands, which is crude at 10²¹ per cm³. Phonon drag and polarons are left out, and whether the crystal can be so doped or so heated isn't calculated.", "The remaining notes are on the crystal's structure and ground state.", "The gap of a halide in r²SCAN is typically 25 to 35% too narrow, by our tests."], "caution": "Some of these results are doubtful; see the notes after them.", "structure": {"cell": {"a": 4.815, "c": 10.917}, "sites": [["Li", "3a", 0.4557, 0, "1/3"], ["B", "3b", 0.45, 0, "5/6"], ["F", "6c", 0.0889, 0.6628, 0.2657], ["F", "6c", 0.1529, 0.7418, 0.7983]], "relaxed_in": "r²SCAN", "starting_structure": "a measured one from the Crystallography Open Database"}, "values": {"net_doping_per_cm3": [1e+18, 1e+19, 1e+20, 1e+21], "seebeck_coefficient_microvolt_per_K": {"300 K": [883, 684, 486, 288], "600 K": [946, 747, 549, 351], "900 K": [970, 771, 573, 374]}, "seebeck_coefficient_with_scattering_by_density_of_states_microvolt_per_K": {"300 K": [885, 686, 488, 290], "600 K": [950, 752, 554, 356], "900 K": [983, 784, 586, 388]}, "seebeck_coefficient_by_axis_microvolt_per_K": {"a": {"300 K": [894, 695, 497, 299], "600 K": [952, 754, 555, 357], "900 K": [979, 781, 582, 384]}, "c": {"300 K": [871, 672, 474, 276], "600 K": [938, 739, 541, 343], "900 K": [956, 758, 559, 360]}}, "conductivity_over_relaxation_time_1e18_per_ohm_m_s": {"300 K": [0.00046, 0.0046, 0.046, 0.45], "600 K": [0.00034, 0.0034, 0.034, 0.33], "900 K": [0.00028, 0.0028, 0.028, 0.27]}, "conductivity_over_relaxation_time_by_axis_1e18_per_ohm_m_s": {"a": {"300 K": [0.00036, 0.0036, 0.036, 0.36], "600 K": [0.00028, 0.0028, 0.028, 0.28], "900 K": [0.00024, 0.0024, 0.024, 0.24]}, "c": {"300 K": [0.00066, 0.0066, 0.066, 0.63], "600 K": [0.00045, 0.0045, 0.045, 0.44], "900 K": [0.00035, 0.0035, 0.035, 0.35]}}, "fermi_level_below_the_valence_band_top_eV": {"300 K": [-0.22, -0.16, -0.1, -0.04], "600 K": [-0.49, -0.37, -0.25, -0.13], "900 K": [-0.76, -0.58, -0.4, -0.22]}, "conductivity_mass_in_electron_masses": {"300 K": [61, 61, 61, 63], "600 K": [84, 84, 84, 85], "900 K": [100, 100, 100, 100]}, "seebeck_mass_in_electron_masses": {"300 K": [20, 20, 20, 20], "600 K": [17, 17, 17, 16], "900 K": [13, 13, 13, 13]}, "highest_power_factor_over_relaxation_time_1e10_W_per_m_K2_s": {"300 K": 3.7, "600 K": 4.1, "900 K": 3.8}, "doping_at_that_power_factor_per_cm3": {"300 K": 1e+21, "600 K": 1e+21, "900 K": 1e+21}, "seebeck_coefficient_at_that_power_factor_microvolt_per_K": {"300 K": 288, "600 K": 351, "900 K": 374}, "gap_of_these_bands_eV": 10.85}, "ground_state": {"method": "r²SCAN", "program": "dft", "energy_above_hull_meV_per_atom": 5, "magnetic_order": "none"}, "notes_on_the_results": {"notes": ["The holes are so heavy that they may hop rather than move in bands, which the calculation assumes.", "The bands are r²SCAN's, corrected by a fit to HSE06's own levels at 37 k-points. Near the edges the fit misses a point that is left out of it by about 1 meV, on average.", "The bands have a gap of 10.85 eV, against a gap of 9.42 eV in r²SCAN with spin–orbit coupling.", "Within 0.3 eV of their top, the valence bands have maxima at M (one valley), at M (3 valleys, 0.03 eV lower), at Γ (one valley, 0.04 eV lower), at H (2 valleys, 0.09 eV lower) and further off at other points. Valleys with a barrier of under 15 meV between them count as one. Where two bands cross, the interpolation can make the crossing look like a valley.", "The sums count the calculated bands' states within 1.2 eV of the band edges, with BoltzTraP2's limit on the Fermi function's argument (fd._FD_XMAX) set to 60. For the second set, our script finds the mean squared velocity at each energy in bins of 0.005 meV, on up to eight randomly shifted k-meshes.", "BoltzTraP2 interpolated the bands from 174 k-points that symmetry leaves distinct, and misses further points near the edges by about 1 meV. The crystal's lattice planes lie up to 10.9 Å apart, so each k-point near a band edge was put on a line of 12 across the zone, at right angles to those planes. As a check, the sums were repeated with lines of half as many, and with a Fourier series that is smoother from one line to the next, each time with other random shifts. That changes the given tables of Seebeck coefficients and conductivities by 4% or less, with a coefficient's size taken as at least 86 μV/K and at most 500.", "The highest power factor is sought among the dopings of 10¹⁷ to 10²¹ per cm³ that give the coefficient the carriers' own sign, and leave the Fermi level within 0.5 eV of the gap. At 300, 600 and 900 K it is still rising at one of those limits.", "The remaining notes are on the crystal's structure and ground state.", "The crystal lies 5 meV per atom above another structure of this formula, one from our own calculations in space group Cmcm."]}, "run_times": {"this_property": ["r²SCAN+SOC single point with band energies, 4 runs (18 atoms, 75 k-points): from 9 s (bands at 3 k-points) to 29 s (bands at 67 k-points) on 16 vCPUs (AMD EPYC), summing to 70 s.", "Gaussian-process model of a hybrid's correction to the bands, 3 runs: 1 s each on 4 vCPUs (AMD EPYC), summing to 3 s.", "HSE06+SOC single point with band energies, 2 runs (18 atoms, 36 k-points, light settings): 3.3 min (bands at 12 k-points) and 4.5 min (bands at 18 k-points) on 16 vCPUs (AMD EPYC).", "r²SCAN+SOC single point with band energies (18 atoms, 75 k-points, bands at 119 k-points): 2.6 min on 16 vCPUs (Intel Xeon).", "BoltzTraP2, band interpolation and Boltzmann transport, 3 runs (18 atoms, 38 bands): from 93 s (174 irreducible k-points) to 1.7 min (99 irreducible k-points) on 4 vCPUs (AMD EPYC), summing to 4.9 min.", "BoltzTraP2, band interpolation and search for valleys (18 atoms, 38 bands, 61 irreducible k-points): 4 s on 4 vCPUs (AMD EPYC).", "Together these used 3.4 vCPU-hours."]}}